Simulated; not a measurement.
{"formula": "V2MoMnB4", "space_group": "Pmm2", "property": "magnetic moments under pressure", "method": {"name": "r²SCAN, from cells of slightly less and more volume with the shape and atoms relaxed, at 0 K", "program": "dft", "known_error": "In our tests of r²SCAN on three strongly magnetic metals, the net moment's fall with pressure was within 12% of the measured one in two of them, but three times too small in YFe₂, and in 29 crystals whose d ln m/d ln V was 1 or more, another meta-GGA found no magnetic order in half, and typically differed by a factor of two in the rest."}, "notes": ["The remaining notes are on the crystal's structure and ground state.", "r²SCAN can give a metal moments that are too large, or that the real one lacks, and can choose the wrong order."], "structure": {"cell": {"a": 2.989, "b": 3.071, "c": 8.058}, "sites": [["V", "1a", 0, 0, 0], ["V", "1b", 0, 0.5, 0.4888], ["Mo", "1c", 0.5, 0, 0.7009], ["Mn", "1d", 0.5, 0.5, 0.2069], ["B", "1a", 0, 0, 0.2817], ["B", "1b", 0, 0.5, 0.7965], ["B", "1c", 0.5, 0, 0.4056], ["B", "1d", 0.5, 0.5, 0.9232]], "relaxed_in": "r²SCAN", "starting_structure": "a calculated one, made by putting other elements into a structure from the Materials Project or the Crystallography Open Database and relaxing it with the learned potential PET-OMat"}, "values": {"log_moment_slope_with_log_volume": 2.38, "hydrostatic_bulk_modulus_GPa": 266}, "ground_state": {"method": "r²SCAN", "program": "dft", "energy_above_hull_meV_per_atom": 22, "magnetic_order": "antiferromagnetic"}, "notes_on_the_results": {"notes": ["With 2% less and more volume (steps of 0.02 in ln V), and the shape and atoms relaxed, in the same magnetic order, the pressure changes by +5.57 and −5.08 GPa, which is a bulk modulus of 266 GPa. Each 1% of volume changes a by 0.30%, b by 0.36% and c by 0.34%.", "The integral of the spin density's size, which is 0.42 μB per atom, changes by −4.64% when squeezed and by +4.87% when stretched, so d ln m/d ln V is 2.38."]}, "run_times": {"this_property": ["r²SCAN relaxation in a fixed cell, 6 runs (16 atoms, 576 k-points, spin-polarised): from 30 s (2 steps) to 47 s (4 steps) on 16 vCPUs (AMD EPYC), summing to 3.9 min."]}}